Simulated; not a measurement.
{"formula": "La2Co3NiAs4", "space_group": "P-4m2", "property": "altermagnetism and spin splitting", "method": {"name": "r²SCAN", "program": "dft", "known_error": "Its classing of a given order agreed with a second analysis for all 137 antiferromagnets in our tests, so it is as sure as the calculated order and structure."}, "notes": ["These values belong to the calculated collinear order, which may well not be the real one, and another order would have others.", "The remaining notes are on the crystal's structure and ground state.", "r²SCAN puts the magnetic metals Cr, Fe and Co too low in energy beside many of their compounds, so one that has been made can seem unstable, most of all where that element is among its competing phases.", "r²SCAN can give a metal moments that are too large, or that the real one lacks, and can choose the wrong order."], "caution": "The crystal's structure or ground state is in some doubt; see the notes after the results.", "structure": {"cell": {"a": 4.21, "c": 9.484}, "sites": [["La", "2g", 0, 0.5, 0.2514], ["Co", "1a", 0, 0, 0], ["Co", "2g", 0, 0.5, 0.61], ["Ni", "1b", 0.5, 0.5, 0], ["As", "1c", 0.5, 0.5, 0.5], ["As", "1d", 0, 0, 0.5], ["As", "2g", 0, 0.5, 0.8648]], "relaxed_in": "r²SCAN", "starting_structure": "a calculated one from the Alexandria database"}, "values": {"is_altermagnet": false, "largest_spin_moment_within_a_sphere_μB": 1.46}, "ground_state": {"method": "r²SCAN", "program": "dft", "energy_above_hull_meV_per_atom": 51, "magnetic_order": "antiferromagnetic", "kind_of_order_is_decided_in_this_method": false}, "notes_on_the_results": {"notes": ["In the calculated order, spins are parallel out to 9.41 Å, and opposed in all of the Co1–Co1 pairs at 9.48 Å and in all at 10.38 Å. An element's sites are numbered as they come in the structure. The real crystal's pattern can be another.", "It isn't an altermagnet, since a translation takes one spin's atoms to the other's, which makes the two spins' bands the same at every k-point. None of the orders that were searched is one.", "The remaining notes are on the crystal's structure and ground state.", "The magnetic order is undecided, since the lowest states are too close to rank with confidence."]}}